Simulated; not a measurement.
{"formula": "RuIrF6", "space_group": "R-3", "property": "surface energy and band edges", "of": {"face": "(0 1 -1 2)", "termination": "half a plane of F, with 2 F at 1.22 Å and RuIr at 1.82 Å beneath it as cut"}, "method": {"name": "r²SCAN on a slab, with HSE06 for the band edges that are marked so", "program": "dft"}, "notes": ["The cut leaves half of one plane on each side, and a face that ends in a whole plane can have very different values.", "The cut breaks 7.5 Ir–F (2.01 Å) bonds per nm², for the two new faces together.", "The slab is bare and stoichiometric. A learned potential (PET-OMat) chose its cut and starting positions, from which r²SCAN relaxed it, with its middle held.", "The values leave out spin–orbit coupling.", "The remaining notes are on the crystal's structure and ground state.", "The magnetic orders were compared without spin–orbit coupling, which is strong on Ru, and can change which is lowest.", "r²SCAN can choose the wrong magnetic order, or give one to a crystal that really has none."], "caution": "Some of these results are doubtful; see the notes after them.", "values": {"surface_energy_J_per_m2": null, "ionisation_energy_eV": null, "electron_affinity_eV": null}, "structure": {"cell": {"a": 4.968, "c": 13.674}, "sites": [["Ru", "3a", 0, 0, 0], ["Ir", "3b", 0, 0, 0.5], ["F", "18f", 0.0036, 0.3388, 0.7511]], "relaxed_in": "r²SCAN", "starting_structure": "a calculated one from the Alexandria database", "slab": {"atoms": 40, "thickness_A": 18.2, "surface_cell": {"a": 4.97, "b": 5.39, "gamma": 90.0}}}, "ground_state": {"method": "r²SCAN", "program": "dft", "energy_above_hull_meV_per_atom": 20, "magnetic_order": "ferromagnetic", "kind_of_order_is_decided_in_this_method": false}, "notes_on_the_results": {"notes": ["The slab, or the cell that it's set against, may not have kept the crystal's state of spins and orbitals, since the slab has under a quarter of that cell's gap. So its figures are unreliable, and none is given as a value.", "The remaining notes are on the crystal's structure and ground state.", "The magnetic order is undecided, since the lowest states are too close to rank with confidence.", "Without a U, the gap in r²SCAN of a compound with moments on an open d shell can be several times too narrow."], "on_the_method": {"known_error": "None applies, since it gives no value."}}, "run_times": {"this_property": ["The learned potential PET-OMat, first guess at the structure, which DFT may not use (8 atoms): 14 s on 4 vCPUs (AMD EPYC).", "The learned potential PET-OMat, screening and relaxations of candidate slabs, 3 runs (at most 96 atoms): from 49 s (1 face) to 5.7 min (14 faces) on 16 vCPUs (Intel Xeon), summing to 7.7 min.", "r²SCAN relaxation in a fixed cell, 11 runs (spin-polarised, cell with vacuum): from 49 s (24 atoms, 25 k-points, 6 steps) to 26 min (96 atoms, 24 k-points, 13 steps) on 16 vCPUs (AMD EPYC), summing to 64 min.", "r²SCAN single point, 18 runs (spin-polarised): from 20 s (16 atoms, 192 k-points) to 21 min (96 atoms, 44 k-points, cell with vacuum) on 16 vCPUs (AMD EPYC), summing to 91 min.", "r²SCAN single point (8 atoms, 432 k-points, spin-polarised): 35 s on 4 vCPUs (AMD EPYC).", "r²SCAN single point with band energies, 3 runs (spin-polarised, cell with vacuum): from 3.6 min (80 atoms, 24 k-points, bands at 29 k-points) to 13 min (80 atoms, 66 k-points, bands at 22 k-points) on 16 vCPUs (AMD EPYC), summing to 22 min.", "r²SCAN single point with band energies, 2 runs (8 atoms, bands at 1 k-point, spin-polarised): 7 s (81 k-points) and 9 s (6×6×6 k-mesh) on 4 vCPUs (AMD EPYC).", "HSE06 single point with band energies (8 atoms, 81 k-points, bands at 4 k-points, spin-polarised): 26 s on 16 vCPUs (AMD EPYC).", "HSE06 single point, 3 runs (spin-polarised, cell with vacuum): from 4.1 min (24 atoms, 20 k-points) to 11 min (48 atoms, 12 k-points) on 16 vCPUs (AMD EPYC), summing to 23 min.", "HSE06 single point (64 atoms, 10 k-points, spin-polarised, cell with vacuum): 19 min on 32 vCPUs (AMD EPYC).", "Together these used 65 vCPU-hours.", "These runs were for 4 cuts of its faces together."]}}